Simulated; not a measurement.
{"material": "amorphous Si₄₈Al₄₀Ca₁₂ oxynitride with 11% N", "family": "silicate glasses and oxynitrides", "design": {"base": "Si", "second": "Al", "second_percent": 40, "third": "Ca", "third_percent": 12, "fourth": null, "fourth_percent": 0, "nitrogen": 11}, "nominal_atomic_percent": {"Al": 15.43, "Ca": 4.63, "N": 6.76, "O": 54.67, "Si": 18.52}, "method": "One cell of this glass, which learned potentials quenched from the melt and DFT then relaxed. One cell's values scatter about the glass's. Springs kept the hot anions from pairing. So fast a quench leaves more disorder than a real glass has, and the composition may really crystallise or unmix. VASP then calculated the cells in r²SCAN+rVV10 at one k-point, without spin. A cell counts as relaxed if no force is over 0.15 eV/Å. A learned potential proposes how the ions follow a strain or a field, and directions in which it slides are pinned. That can leave one cell's modulus a fifth too high. The moduli are Voigt's averages, an upper bound. Neighbours are counted within 1.32 times the cation's usual distance to its three nearest anions, and their means are over the cations. The mean bond length averages each kind of bond's median. The formation energy is from the elements' crystals and molecules, whose runs had their own cutoff and k-meshes, with no correction. The electrons' responses are plain r²SCAN's. The spectrum is of independent electrons on a finer mesh, with the empty bands raised by HSE06's shift. Tauc's line is fitted where α is 30,000 to 200,000 per cm, and no gap is given where it ends well below the cells' lowest transitions. The index is at 633 nm, from ε∞ in a finite field, with that spectrum's dispersion.", "check_against_measurements": {"summary": "Against measurements on dense films and bulk glasses of oxides and oxynitrides, this method's mean error, and its root-mean-square error in a change, were: density 1% low and 5% (45 cases); Young's modulus 18% low and 21% (29 cases); index 1% high and 3% (34 cases); dielectric constant κ 3% low and 37% (76 cases); Tauc gap 13% low and 23% (31 cases, and 1 with no value). Over amorphous materials of all sorts, they were 1% high and 2% for 50 bond lengths, and 1% high and 13% for 53 coordination numbers. No formation energy or thermal conductivity was compared.", "properties": {"density": {"bar": "met", "least_change_taken_as_resolved": "12%"}, "Young's modulus": {"bar": "missed, with an error in a change of 21% (23% among films), against a bar of 11% and 64% for predicting no change", "least_change_taken_as_resolved": "26%"}, "refractive index": {"bar": "missed, with an error in a change of 4.1% among films, against a bar of 3.5% and 19% for predicting no change", "least_change_taken_as_resolved": "7%"}, "dielectric constant κ": {"bar": "missed, with an error in a change of 37% (45% among films), against a bar of 15% and 90% for predicting no change", "least_change_taken_as_resolved": "57%"}, "Tauc gap": {"bar": "missed, with an error in a change of 23%, against a bar of 9% and 39% for predicting no change", "least_change_taken_as_resolved": "26%"}, "mean bond length": {"bar": "missed, with an error in a change of 2.7% among films, against a bar of 2% and 22% for predicting no change", "least_change_taken_as_resolved": "4%"}, "mean coordination number": {"bar": "missed, with an error in a change of 13% (15% among films), against a bar of 10% and 69% for predicting no change", "least_change_taken_as_resolved": "17%"}}}, "atoms_in_the_cell": {"Al": 17, "Ca": 4, "N": 7, "O": 57, "Si": 19}, "density_g_per_cm3": 2.822, "youngs_modulus_gpa": 103.024, "mean_coordination": 4.425, "mean_bond_length_angstrom": 1.831, "formation_energy_ev_per_atom": -2.863, "bulk_modulus_gpa": 78.206, "shear_modulus_gpa": 40.23, "failures": [], "structure_from_the_learned_potential": {"cubic_cell_side_angstrom": 10.85, "positions_angstrom": {"Al": [[7.9, 2.589, 4.452], [2.566, 2.033, 5.264], [10.403, 9.924, 1.64], [4.308, 1.771, 0.154], [9.712, 9.027, 7.635], [6.097, 6.501, 7.013], [7.355, 7.75, 4.482], [10.726, 6.645, 0.918], [8.724, 3.39, 1.815], [7.262, 3.228, 10.05], [3.109, 7.641, 6.723], [5.056, 7.066, 10.074], [3.967, 4.598, 6.777], [0.279, 2.563, 8.234], [10.412, 4.817, 3.354], [10.226, 7.771, 3.586], [9.097, 9.962, 4.794]], "Ca": [[6.104, 9.983, 6.167], [8.437, 6.23, 9.005], [1.991, 3.18, 2.089], [1.538, 5.573, 8.937]], "N": [[6.98, 1.334, 10.28], [4.642, 1.672, 9.058], [9.106, 7.851, 5.025], [7.974, 5.772, 6.644], [10.594, 3.776, 1.672], [9.677, 6.397, 2.418], [10.512, 5.467, 5.189]], "O": [[6.366, 7.798, 5.865], [2.29, 0.383, 5.708], [2.981, 10.314, 8.427], [5.733, 4.021, 10.303], [9.632, 9.441, 3.073], [1.462, 5.075, 3.267], [1.886, 1.871, 8.136], [8.649, 10.164, 6.735], [10.793, 10.182, 5.19], [4.292, 6.346, 6.805], [5.094, 8.778, 3.098], [1.567, 6.375, 1.029], [10.004, 7.274, 7.422], [2.268, 5.161, 6.376], [10.294, 5.592, 10.369], [6.569, 10.416, 1.594], [0.231, 4.148, 7.467], [7.714, 4.861, 1.37], [5.12, 1.969, 1.703], [3.54, 3.973, 8.533], [8.85, 10.301, 0.561], [5.841, 10.189, 8.583], [8.919, 3.68, 3.582], [3.124, 8.908, 1.435], [3.504, 2.297, 3.767], [5.812, 4.483, 6.803], [0.488, 3.239, 9.859], [8.005, 7.453, 0.499], [7.023, 1.174, 7.48], [2.046, 8.571, 5.719], [2.091, 7.729, 8.263], [8.865, 3.258, 10.755], [9.807, 1.55, 7.665], [8.506, 0.96, 5.051], [3.224, 0.472, 0.388], [1.063, 10.68, 1.627], [1.154, 3.073, 5.173], [4.385, 8.863, 7.034], [10.345, 8.402, 0.612], [8.897, 8.778, 9.216], [3.725, 2.704, 6.496], [3.346, 3.318, 0.191], [6.232, 2.754, 4.011], [8.169, 1.673, 1.914], [8.095, 2.976, 6.18], [1.454, 9.474, 10.273], [0.577, 9.758, 7.653], [5.307, 7.299, 0.924], [7.272, 9.585, 4.13], [1.063, 7.733, 3.207], [6.244, 6.772, 8.789], [5.325, 0.379, 3.865], [3.759, 5.847, 10.068], [7.77, 3.945, 8.553], [4.232, 8.539, 9.749], [3.523, 6.721, 2.812], [7.081, 6.881, 3.042]], "Si": [[5.045, 1.934, 3.306], [1.321, 9.979, 5.907], [1.932, 6.496, 2.634], [7.575, 0.623, 0.858], [6.149, 0.92, 8.859], [7.43, 4.219, 6.995], [8.869, 8.718, 10.798], [10.354, 3.96, 0.031], [8.544, 1.157, 6.757], [1.774, 9.267, 8.724], [2.292, 10.089, 0.724], [6.076, 10.029, 3.077], [4.377, 9.479, 8.512], [8.023, 6.345, 1.881], [4.191, 4.321, 10.084], [9.428, 6.489, 6.052], [3.407, 2.309, 8.094], [0.823, 4.48, 5.963], [4.289, 7.9, 1.985]]}}, "structure_relaxed_by_dft": {"cubic_cell_side_angstrom": 10.837, "positions_angstrom": {"Al": [[7.89, 2.587, 4.441], [2.57, 2.032, 5.248], [10.386, 9.92, 1.635], [4.304, 1.766, 0.148], [9.707, 9.01, 7.617], [6.083, 6.495, 7.01], [7.344, 7.737, 4.482], [10.718, 6.629, 0.914], [8.722, 3.378, 1.815], [7.249, 3.24, 10.055], [3.12, 7.655, 6.716], [5.043, 7.053, 10.072], [3.96, 4.597, 6.762], [0.278, 2.556, 8.222], [10.398, 4.809, 3.347], [10.204, 7.761, 3.579], [9.084, 9.951, 4.784]], "Ca": [[6.116, 9.976, 6.176], [8.429, 6.23, 8.991], [1.982, 3.179, 2.08], [1.522, 5.579, 8.892]], "N": [[6.977, 1.342, 10.275], [4.643, 1.679, 9.04], [9.098, 7.853, 5.033], [7.968, 5.767, 6.639], [10.583, 3.778, 1.669], [9.656, 6.388, 2.411], [10.492, 5.451, 5.181]], "O": [[6.357, 7.788, 5.864], [2.303, 0.383, 5.689], [2.988, 10.314, 8.423], [5.719, 4.033, 10.299], [9.617, 9.429, 3.067], [1.457, 5.058, 3.274], [1.883, 1.872, 8.108], [8.638, 10.151, 6.726], [10.777, 10.196, 5.178], [4.28, 6.346, 6.8], [5.079, 8.774, 3.103], [1.572, 6.356, 1.04], [10.014, 7.255, 7.422], [2.261, 5.137, 6.365], [10.284, 5.581, 10.354], [6.561, 10.391, 1.586], [0.217, 4.138, 7.452], [7.69, 4.837, 1.372], [5.127, 1.972, 1.689], [3.534, 3.971, 8.516], [8.838, 10.29, 0.553], [5.849, 10.181, 8.597], [8.92, 3.672, 3.582], [3.102, 8.877, 1.442], [3.499, 2.303, 3.749], [5.8, 4.488, 6.799], [0.499, 3.227, 9.845], [7.99, 7.431, 0.495], [7.016, 1.168, 7.468], [2.041, 8.562, 5.709], [2.106, 7.732, 8.251], [8.859, 3.248, 10.742], [9.795, 1.542, 7.661], [8.489, 0.956, 5.034], [3.247, 0.449, 0.384], [1.06, 10.681, 1.623], [1.146, 3.054, 5.158], [4.396, 8.866, 7.036], [10.329, 8.386, 0.613], [8.893, 8.756, 9.198], [3.729, 2.704, 6.475], [3.331, 3.306, 0.182], [6.222, 2.78, 4.004], [8.162, 1.665, 1.925], [8.079, 2.967, 6.174], [1.445, 9.468, 10.26], [0.576, 9.751, 7.635], [5.298, 7.272, 0.938], [7.265, 9.569, 4.127], [1.051, 7.718, 3.214], [6.231, 6.766, 8.788], [5.334, 0.398, 3.856], [3.738, 5.85, 10.049], [7.748, 3.941, 8.549], [4.239, 8.541, 9.766], [3.521, 6.707, 2.839], [7.067, 6.861, 3.048]], "Si": [[5.044, 1.95, 3.293], [1.32, 9.976, 5.888], [1.931, 6.481, 2.648], [7.563, 0.624, 0.858], [6.149, 0.928, 8.855], [7.419, 4.216, 6.99], [8.855, 8.701, 10.782], [10.349, 3.946, 0.029], [8.534, 1.156, 6.743], [1.774, 9.27, 8.711], [2.291, 10.073, 0.726], [6.069, 10.019, 3.077], [4.383, 9.474, 8.522], [8.003, 6.327, 1.879], [4.173, 4.321, 10.07], [9.424, 6.482, 6.047], [3.405, 2.307, 8.075], [0.815, 4.463, 5.947], [4.277, 7.883, 1.996]]}}, "run_times": ["melt and quench on the learned potential PET-MAD-S 1.6 (with VASP's single points, to correct its pressure), 6 runs (98 to 104 atoms): 5,871 to 11,592 s each on 4 vCPUs (AMD EPYC).", "r²SCAN+rVV10 relaxation in VASP, 6 runs (98 to 104 atoms): 281 to 499 s each on 16 vCPUs (AMD EPYC, Intel Xeon).", "r²SCAN response to a field in VASP, 4 runs (98 to 101 atoms): 882 to 1,683 s each on 16 vCPUs (AMD EPYC, Intel Xeon).", "r²SCAN+rVV10 force constants in VASP, 4 runs (98 to 101 atoms): 496 to 808 s each on 16 vCPUs (AMD EPYC, Intel Xeon).", "r²SCAN+rVV10 elastic constants in VASP, 6 runs (98 to 104 atoms): 701 to 1,183 s each on 16 vCPUs (AMD EPYC, Intel Xeon).", "HSE06 levels in VASP, 4 runs (98 to 101 atoms): 101 to 158 s each on 16 vCPUs (AMD EPYC, Intel Xeon).", "r²SCAN optical spectrum in VASP, 4 runs (98 to 101 atoms): 529 to 674 s each on 16 vCPUs (AMD EPYC, Intel Xeon)."]}